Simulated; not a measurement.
{"material": "amorphous SiO₂/largely crystalline HfO₂ with an oxide layer of 50% La and 50% Ta", "family": "dipole layers between amorphous silica and largely crystalline hafnia", "design": {"dopant": "La", "codopant": "Ta", "share": 50}, "added_cations_1e14_per_cm2": {"La": 3.63, "Ta": 3.63}, "method": "Learned potentials made this structure. NEP89 quenched the two films, and PET-MAD relaxed them, and then, with every mass set to 25 u, melted the middle of the stack at 5000 K, held it at 3200 K for 4.5 ps, cooled it to 1400 K in 9 ps and then to 100 K, and relaxed it. r²SCAN at 500 eV (PAW, Γ point, dipole correction) then relaxed it for up to 12 steps, towards 0.12 eV/Å. Atoms tagged 0 stayed where the potentials put them, and those tagged 2 moved as one body. The undoped stacks' and crystalline oxides' values were calculated beforehand in the DFT code, with the same PAW files. A threshold shift is the vacuum step of a blank, which is the same stack with a layer of HfO₂, less this stack's.", "check_against_measurements": "This method missed its check: for six elements, differences between mean shifts were 0.32 V off, where 0.25 was allowed and predicting no change gives 0.44. That supports a large change's direction, and not its size. The other quantities are unchecked.", "limits": "There is no silicon channel, gate metal or fixed charge, and the layer was put at the interface by hand. The potentials have no explicit long-range electrostatics. PET-MAD's energies favour large dipoles more than r²SCAN's do, so it probably exaggerates differences between layers. The slab's free faces can set its gap. The melt's height is fixed by an assumed volume for each oxide, which the added thickness mostly repeats.", "note": "This is one small glass. Its step scatters from glass to glass by 0.6 to 1.2 V, depending on the layer, so only the mean of many is a prediction. A state's shares are as the DFT code divides it among the atoms, and another division would give other shares.", "zero_of_the_shifts": "The blank only adds HfO₂ to HfO₂, which should shift nothing, yet its vacuum step lies 0.26 ± 0.05 V from that of the stack with no layer, for an unknown cause. So the zero of these shifts is unsure by about that much, and those from the blank were mostly more negative than the measured ones.", "threshold_shift_of_all_cells_V": {"mean": -0.384, "standard_error": 0.066, "cells": 128, "mean_from_the_stack_with_no_layer": -0.119}, "r2SCAN": {"vacuum_step_hafnia_less_silica_eV": -0.35, "slab_gap_eV": 4.124, "highest_filled_state_shares": {"Si": 0.0, "O": 0.95, "Hf": 0.04, "Ta": 0.0, "La": 0.0}, "lowest_empty_state_shares": {"Si": 0.01, "O": 0.35, "Hf": 0.02, "Ta": 0.52, "La": 0.09}, "threshold_shift_V": -0.917, "largest_force_left_eV_per_angstrom": 0.099, "dopants": {"La": {"effective_coordination_number": 6.17, "oxygen_bond_angstrom": 2.48, "share_of_its_oxygens_on_Si": 0.33, "share_of_its_oxygens_on_Hf": 0.48}, "Ta": {"effective_coordination_number": 4.52, "oxygen_bond_angstrom": 1.9, "share_of_its_oxygens_on_Si": 0.29, "share_of_its_oxygens_on_Hf": 0.35}}, "Si_O_Si_bridges": 43, "oxygens_on_one_Si": 10, "O_O_bonds": 0}, "structure_from_the_learned_potentials": {"cell_angstrom": [10.5, 10.5, 30.0], "elements": "Si O Si O O O O O O Si O O Si O O O Si O O O Si O O O Si O O O O O Si O Si Si Si Si Si Si O O O O O Si Si O O O Si O O Si O Si Si O O Si O Si O O O O Si O O O O O Si O O O O Hf O O O O Hf O O Hf O Hf Hf O O O O O Hf O Hf O Hf O Hf Hf Hf O Hf O Hf O Hf O Hf O O Hf O O Hf O Hf O O O O O O Hf Hf Hf Hf O O O O Hf O O O O O O O O O Hf O O Ta O O O O O O O O Ta Ta O Ta La La La O O O O O O La O", "tags": "110101100111101110000000111110101111000111001001001010011001101110010001122221121222121211112112111212122211222112112211121112211222222211112212111111111111111111111111", "positions_angstrom": [[0.976, 10.212, 14.925], [8.58, 1.842, 13.305], [9.562, 9.841, 6.698], [10.074, 6.865, 11.641], [8.583, 8.67, 6.09], [0.087, 3.401, 12.18], [2.298, 1.755, 12.076], [3.155, 3.699, 8.253], [9.185, 4.072, 5.993], [3.509, 5.552, 11.664], [1.883, 10.185, 10.514], [9.573, 8.884, 9.95], [8.343, 7.851, 9.535], [2.905, 9.26, 7.986], [3.942, 8.558, 10.398], [6.036, 3.733, 10.14], [2.583, 8.988, 9.604], [1.441, 1.63, 7.689], [7.373, 2.01, 6.173], [2.531, 6.176, 7.703], [7.741, 3.559, 6.624], [5.068, 5.57, 7.983], [2.299, 7.861, 5.762], [6.284, 1.317, 8.444], [2.078, 0.149, 12.096], [1.39, 3.016, 9.999], [9.455, 6.637, 9.196], [5.048, 5.285, 12.068], [6.199, 0.674, 12.766], [8.574, 0.166, 7.715], [6.002, 0.378, 14.366], [7.752, 3.458, 8.28], [4.039, 8.376, 12.048], [6.916, 2.56, 9.38], [6.333, 4.423, 11.608], [7.271, 1.832, 12.312], [7.122, 0.737, 7.188], [2.515, 6.272, 6.085], [0.587, 4.054, 7.709], [9.543, 1.44, 19.008], [6.484, 3.211, 12.649], [3.446, 5.64, 10.07], [2.121, 0.061, 5.785], [1.067, 1.28, 6.12], [8.37, 6.722, 12.032], [4.037, 5.784, 5.609], [10.129, 0.573, 5.786], [1.524, 7.731, 9.817], [3.575, 5.255, 8.537], [0.416, 9.106, 7.21], [7.746, 5.232, 11.756], [7.108, 8.424, 6.789], [9.759, 5.071, 14.485], [5.492, 5.781, 6.422], [1.964, 9.177, 6.66], [5.398, 8.104, 12.779], [7.404, 10.085, 14.78], [1.657, 3.068, 8.425], [7.347, 8.009, 8.348], [1.565, 3.126, 11.594], [7.561, 7.591, 10.914], [6.373, 9.893, 6.63], [3.046, 6.988, 12.337], [2.46, 4.404, 12.107], [10.487, 7.508, 10.138], [0.985, 2.749, 5.411], [1.237, 5.369, 5.537], [7.61, 1.822, 10.697], [6.233, 7.219, 6.156], [6.572, 4.59, 6.096], [0.334, 4.105, 6.108], [8.342, 7.224, 13.531], [0.84, 4.315, 20.341], [2.42, 8.056, 22.769], [0.657, 3.123, 24.584], [4.169, 6.943, 23.055], [5.914, 5.536, 22.57], [5.992, 9.092, 18.542], [4.163, 7.63, 16.454], [7.673, 0.316, 24.521], [5.912, 10.262, 20.449], [4.165, 3.127, 24.582], [0.663, 0.314, 24.527], [4.162, 1.692, 23.057], [3.868, 3.285, 14.876], [0.669, 6.94, 23.062], [9.509, 5.468, 20.386], [7.66, 3.126, 24.58], [6.578, 6.208, 18.671], [2.159, 0.529, 15.718], [1.971, 5.857, 15.582], [2.129, 6.573, 18.587], [9.411, 4.275, 24.157], [8.956, 3.944, 19.154], [5.846, 5.484, 20.351], [2.407, 0.279, 22.572], [9.366, 10.49, 20.447], [0.986, 2.754, 14.601], [7.6, 2.308, 18.98], [2.411, 4.275, 24.157], [2.39, 0.081, 20.444], [5.912, 2.807, 22.762], [0.621, 8.165, 19.152], [4.161, 5.566, 24.523], [0.659, 1.689, 23.055], [4.175, 8.375, 24.584], [2.421, 2.51, 16.054], [7.703, 6.351, 20.929], [5.914, 4.276, 24.151], [7.668, 8.375, 24.582], [5.919, 8.059, 22.76], [7.628, 7.998, 18.646], [0.648, 9.415, 20.726], [9.412, 5.535, 22.576], [2.451, 5.665, 20.478], [4.23, 4.755, 17.065], [9.422, 9.528, 24.153], [9.422, 8.057, 22.768], [6.18, 3.557, 19.977], [3.784, 4.404, 19.796], [7.816, 0.873, 17.381], [0.673, 8.372, 24.589], [7.825, 7.491, 16.694], [4.358, 2.562, 19.26], [0.615, 2.67, 19.206], [7.664, 1.691, 23.051], [5.922, 9.525, 24.152], [4.115, 1.542, 20.973], [1.236, 3.329, 17.413], [5.916, 0.283, 22.57], [7.66, 5.568, 24.529], [7.668, 6.942, 23.056], [4.165, 0.316, 24.525], [2.41, 2.803, 22.772], [9.417, 0.282, 22.566], [2.405, 5.531, 22.574], [7.694, 1.349, 20.853], [0.665, 1.465, 20.956], [4.192, 6.648, 20.936], [10.059, 0.306, 15.491], [0.663, 5.564, 24.534], [2.42, 9.525, 24.157], [4.081, 9.531, 20.42], [9.411, 2.81, 22.764], [5.428, 3.536, 15.933], [0.942, 10.39, 13.254], [1.061, 8.641, 15.228], [4.879, 10.005, 15.054], [4.173, 2.142, 17.175], [5.801, 1.138, 18.985], [9.461, 9.179, 18.756], [6.328, 1.819, 15.152], [8.879, 2.898, 15.677], [3.112, 6.211, 16.949], [8.348, 1.046, 15.691], [6.722, 3.389, 17.402], [9.885, 3.298, 13.985], [0.675, 6.885, 13.951], [6.365, 7.691, 14.839], [4.108, 9.928, 17.337], [2.432, 1.632, 19.074], [0.665, 6.812, 20.855], [7.676, 9.239, 20.537], [2.087, 9.406, 18.59], [9.564, 6.608, 18.755], [6.362, 5.04, 15.332], [8.303, 5.176, 16.889], [3.288, 9.704, 12.624]]}, "structure_after_r2SCAN": {"cell_angstrom": [10.5, 10.5, 30.0], "elements": "Si O Si O O O O O O Si O O Si O O O Si O O O Si O O O Si O O O O O Si O Si Si Si Si Si Si O O O O O Si Si O O O Si O O Si O Si Si O O Si O Si O O O O Si O O O O O Si O O O O Hf O O O O Hf O O Hf O Hf Hf O O O O O Hf O Hf O Hf O Hf Hf Hf O Hf O Hf O Hf O Hf O O Hf O O Hf O Hf O O O O O O Hf Hf Hf Hf O O O O Hf O O O O O O O O O Hf O O Ta O O O O O O O O Ta Ta O Ta La La La O O O O O O La O", "tags": "110101100111101110000000111110101111000111001001001010011001101110010001122221121222121211112112111212122211222112112211121112211222222211112212111111111111111111111111", "positions_angstrom": [[1.145, 9.691, 14.673], [8.708, 1.496, 13.093], [9.562, 9.841, 6.698], [10.181, 6.433, 11.368], [8.583, 8.67, 6.09], [0.195, 3.33, 12.221], [2.396, 1.664, 11.995], [3.155, 3.699, 8.253], [9.185, 4.072, 5.993], [3.629, 5.452, 11.675], [1.999, 10.114, 10.438], [9.576, 8.678, 10.031], [8.397, 7.666, 9.449], [2.905, 9.26, 7.986], [4.029, 8.425, 10.304], [5.97, 3.561, 10.139], [2.658, 8.897, 9.574], [1.441, 1.63, 7.689], [7.373, 2.01, 6.173], [2.531, 6.176, 7.703], [7.741, 3.559, 6.624], [5.068, 5.57, 7.983], [2.299, 7.861, 5.762], [6.284, 1.317, 8.444], [2.249, 0.043, 12.003], [1.411, 3.012, 9.999], [9.57, 6.602, 8.897], [5.132, 5.06, 12.139], [6.368, 0.271, 12.506], [8.574, 0.166, 7.715], [6.194, -0.214, 14.07], [7.752, 3.458, 8.28], [4.203, 8.271, 11.956], [6.947, 2.512, 9.36], [6.351, 4.119, 11.635], [7.357, 1.53, 12.178], [7.122, 0.737, 7.188], [2.515, 6.272, 6.085], [0.587, 4.054, 7.709], [9.723, 0.669, 18.741], [6.477, 2.839, 12.599], [3.539, 5.567, 10.086], [2.121, 0.061, 5.785], [1.067, 1.28, 6.12], [8.516, 6.281, 11.841], [4.037, 5.784, 5.609], [10.129, 0.573, 5.786], [1.586, 7.65, 9.767], [3.575, 5.255, 8.537], [0.416, 9.106, 7.21], [7.827, 4.806, 11.692], [7.108, 8.424, 6.789], [9.819, 4.531, 14.623], [5.492, 5.781, 6.422], [1.964, 9.177, 6.66], [5.597, 7.944, 12.595], [7.614, 9.495, 14.411], [1.657, 3.068, 8.425], [7.347, 8.009, 8.348], [1.649, 3.045, 11.589], [7.644, 7.115, 10.751], [6.373, 9.893, 6.63], [3.207, 6.903, 12.306], [2.522, 4.348, 12.116], [10.556, 7.334, 10.002], [0.985, 2.749, 5.411], [1.237, 5.369, 5.537], [7.721, 1.735, 10.584], [6.233, 7.219, 6.156], [6.572, 4.59, 6.096], [0.334, 4.105, 6.108], [8.585, 6.738, 13.351], [1.03, 3.501, 20.108], [2.613, 7.19, 22.516], [0.85, 2.257, 24.331], [4.362, 6.076, 22.803], [6.108, 4.67, 22.317], [6.153, 8.349, 18.318], [4.355, 7.002, 16.211], [7.866, -0.55, 24.268], [6.074, 9.489, 20.187], [4.358, 2.261, 24.33], [0.857, -0.552, 24.274], [4.356, 0.825, 22.805], [4.063, 2.602, 14.616], [0.862, 6.074, 22.81], [9.704, 4.667, 20.15], [7.854, 2.259, 24.327], [6.742, 5.476, 18.447], [2.335, -0.07, 15.518], [2.132, 5.278, 15.344], [2.317, 5.819, 18.356], [9.605, 3.409, 23.904], [9.117, 3.162, 18.938], [6.027, 4.69, 20.112], [2.601, -0.587, 22.319], [9.558, 9.707, 20.182], [1.104, 2.206, 14.473], [7.767, 1.54, 18.736], [2.604, 3.408, 23.904], [2.568, -0.746, 20.192], [6.106, 1.941, 22.509], [0.793, 7.374, 18.913], [4.355, 4.7, 24.271], [0.852, 0.823, 22.802], [4.368, 7.508, 24.331], [2.622, 1.896, 15.834], [7.893, 5.526, 20.688], [6.107, 3.41, 23.898], [7.862, 7.509, 24.329], [6.113, 7.193, 22.508], [7.79, 7.282, 18.436], [0.829, 8.594, 20.486], [9.605, 4.669, 22.324], [2.631, 4.86, 20.218], [4.378, 4.106, 16.764], [9.615, 8.661, 23.9], [9.616, 7.191, 22.516], [6.354, 2.764, 19.75], [3.97, 3.642, 19.477], [7.939, 0.052, 17.156], [0.867, 7.506, 24.337], [7.961, 6.863, 16.467], [4.528, 1.788, 19.033], [0.813, 1.871, 18.968], [7.858, 0.825, 22.798], [6.115, 8.658, 23.9], [4.313, 0.715, 20.721], [1.456, 2.645, 17.247], [6.11, -0.584, 22.317], [7.853, 4.702, 24.276], [7.862, 6.076, 22.804], [4.359, -0.55, 24.273], [2.603, 1.937, 22.519], [9.611, -0.584, 22.313], [2.598, 4.665, 22.321], [7.869, 0.544, 20.584], [0.846, 0.632, 20.694], [4.376, 5.825, 20.695], [10.225, -0.319, 15.308], [0.856, 4.698, 24.281], [2.614, 8.659, 23.905], [4.256, 8.721, 20.159], [9.604, 1.943, 22.511], [5.613, 2.878, 15.692], [1.099, 10.136, 13.074], [1.242, 8.102, 14.783], [5.119, 9.432, 14.871], [4.34, 1.497, 16.944], [5.954, 0.371, 18.711], [9.645, 8.413, 18.511], [6.546, 1.191, 14.92], [9.04, 2.216, 15.611], [3.296, 5.581, 16.702], [8.495, 0.373, 15.503], [6.863, 2.658, 17.182], [9.986, 2.809, 13.962], [0.718, 6.248, 13.75], [6.531, 7.121, 14.661], [4.278, 9.296, 17.114], [2.629, 0.806, 18.818], [0.852, 5.995, 20.606], [7.852, 8.458, 20.291], [2.249, 8.615, 18.325], [9.724, 5.835, 18.525], [6.541, 4.395, 15.126], [8.431, 4.495, 16.758], [3.533, 9.668, 12.49]]}, "run_times": ["melt and quench of 2 cells with the learned potential PET-MAD, 64 runs (168 atoms): 2,310 to 6,753 s each on 4 vCPUs (AMD EPYC, Intel Xeon).", "r²SCAN relaxation, 128 runs (168 atoms): 128 to 709 s each on 16 vCPUs (AMD EPYC, Intel Xeon).", "HSE06 single point, 4 runs (168 atoms): 451 to 754 s each on 16 vCPUs (AMD EPYC)."]}